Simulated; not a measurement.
{"formula": "Ti9Nb4Al11", "space_group": "Cmmm", "property": "orbital make-up of the electronic states", "method": {"name": "r²SCAN, with Löwdin's projections of the states", "program": "our DFT code", "known_error": "In our tests on 61 crystals, our DFT code and VASP agreed within 0.05 eV on a centre and 1 point on a share nine times in ten, but another choice of orbitals often changes a share by 10 to 60% of itself, and typically moves a centre by 0.1 eV, or by 0.3 for an early metal's d and 0.7 for a metal's p."}, "notes": ["Our DFT code projects the states on free atoms' orbitals, made orthogonal by Löwdin's method, and our own script averages over energy, so counts and shares are approximate.", "A shell's centre is the mean energy of the middle 80% of its filled states, over all its element's atoms, and its marks are the means around their 10% and 90% points. Its count includes its share of the bonds, so a formally empty shell has one too.", "Energies are from the Fermi level, and states are counted down to −17 eV. A shell may have gaps between its marks, so its centre is a mean and needn't be a level. Weight in a distant band can pull a mark far out, and the centre too.", "Densities of states are of both spins, and are converged to about 5%, except beside narrow peaks and in dips. Those at the Fermi level are averaged over about 0.1 eV, so beside a steep edge they take in its tail.", "The rest of the states lies in shells that aren't named, such as most elements' outer s, or in no orbital, as between the atoms. Most metals' empty p shells aren't projected on, so their neighbours' counts and shares take in part of that weight.", "The remaining notes are on the crystal's structure and ground state.", "r²SCAN can give a metal moments that are too large, or that the real one lacks, and can choose the wrong order."], "caution": "The crystal's structure or ground state is in some doubt; see the notes after the results.", "structure": {"cell": {"a": 16.717, "b": 16.926, "c": 2.793}, "sites": [["Ti", "2a", 0, 0, 0], ["Ti", "8p", 0.085, 0.3811, 0], ["Ti", "8p", 0.2473, 0.124, 0], ["Nb", "8p", 0.0846, 0.1361, 0], ["Al", "2c", 0.5, 0, 0.5], ["Al", "4h", 0.1521, 0, 0.5], ["Al", "4h", 0.3284, 0, 0.5], ["Al", "4j", 0, 0.2594, 0.5], ["Al", "8q", 0.1678, 0.2554, 0.5]], "relaxed_in": "r²SCAN", "starting_structure": "a calculated one from the Alexandria database"}, "values": {"filled_shells": {"Ti 3d": {"electrons_per_atom": 3.0, "centre_eV": -1.49, "lower_mark_eV": -3.8, "upper_mark_eV": -0.3}, "Nb 4d": {"electrons_per_atom": 4.4, "centre_eV": -2.07, "lower_mark_eV": -4.4, "upper_mark_eV": -0.6}, "Al 3p": {"electrons_per_atom": 2.4, "centre_eV": -3.1, "lower_mark_eV": -6.6, "upper_mark_eV": -1.0}}, "states_at_the_fermi_level_per_eV_per_atom": 0.52, "mean_states_per_eV_per_atom_in_ranges_from_the_fermi_level": {"−1.5 to 0 eV": 0.73, "−0.3 to 0 eV": 0.67, "0 to 0.3 eV": 0.55, "0 to 1.5 eV": 0.71}, "shares_at_the_fermi_level_percent": {"Ti 3d": 63, "Nb 4d": 17, "Al 3p": 11, "the rest": 8}, "states_at_the_fermi_level_per_eV_per_atom_of_its_element": {"Ti 3d": 0.87, "Nb 4d": 0.55, "Al 3p": 0.13}}, "ground_state": {"method": "r²SCAN", "program": "our DFT code", "energy_above_hull_meV_per_atom": 59, "magnetic_order": "ferromagnetic", "kind_of_order_is_decided_in_this_method": false}, "notes_on_the_results": {"notes": ["Within 1.5 eV of the Fermi level the density of states, per eV and atom and averaged over about 0.1 eV, is highest (0.93) at the upper end of that range. Within 1.5 eV of the Fermi level it is lowest (0.52) at the Fermi level.", "The remaining notes are on the crystal's structure and ground state.", "The magnetic order is undecided, since the lowest states are too close to rank with confidence."]}, "run_times": {"this_property": ["Our DFT code, r²SCAN single point with density of states (24 atoms, 117 k-points, 828-point k-mesh for the density of states, spin-polarised): 4.0 min on 16 vCPUs (Intel Xeon)."]}}